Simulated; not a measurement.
{"formula": "BaTaS3", "space_group": "P6_3/mmc", "property": "shifts of the vibrations at Γ with pressure", "method": {"name": "harmonic modes at Γ, from force constants by perturbation theory in r²SCAN, in cells with 2% less and more volume, with the shape and atoms relaxed", "program": "The DFT code, with our own scripts for the modes and their slopes", "known_error": "In our only test on a metal, Sb, the slope was nearly twice the measured one, while in 14 insulators without moments, half of 62 measured slopes, all under 10 cm⁻¹ per GPa, were met within 0.4."}, "notes": ["A Grüneisen parameter is −d ln ν/d ln V, and a slope is that times the frequency over the bulk modulus, both at zero pressure and 0 K.", "A line whose frequency is imaginary or zero is given no shift.", "In our tests, two codes' Grüneisen parameters differed by up to 0.15 for lines above 170 cm⁻¹, and mostly by up to 0.4 for those from 90 to 150, and none under 90 was compared. For a line near 90 cm⁻¹ that pressure softens fast, they were −5.9 and −4.4.", "In our tests on 20 non-magnetic metals in r²SCAN, 1.5 times the k-points along each axis changed the highest line's Grüneisen parameter by 3% or less in 18, and by 10 and 14% in the other two.", "A negative frequency is an imaginary one.", "The k-points can move a metal's low modes far: in our tests a denser mesh raised one by half in one metal, and made a large imaginary one real in another.", "The values leave out spin–orbit coupling."], "caution": "Some of these results are doubtful; see the notes after them.", "values": {"highest_mode_slope_cm-1_per_GPa": 5.5, "highest_mode_gruneisen_parameter": 0.73, "least_gruneisen_parameter_of_modes_from_50_cm-1": 0.4, "modes": [{"frequency_cm-1": -29, "symmetry": "A2g", "allowed_in": "neither Raman nor infrared", "gruneisen_parameter": null, "slope_cm-1_per_GPa": null, "kinetic_energy_and_motion": "S 100%"}, {"frequency_cm-1": 51, "symmetry": "A2u", "allowed_in": "infrared", "gruneisen_parameter": 5.9, "slope_cm-1_per_GPa": 5.7, "kinetic_energy_and_motion": "Ba 66%, Ta 26%"}, {"frequency_cm-1": 55, "symmetry": "B1g", "allowed_in": "neither Raman nor infrared", "gruneisen_parameter": 4.0, "slope_cm-1_per_GPa": 4.1, "kinetic_energy_and_motion": "Ba 100%"}, {"frequency_cm-1": 61, "symmetry": "E2g", "allowed_in": "Raman", "gruneisen_parameter": 3.7, "slope_cm-1_per_GPa": 4.3, "kinetic_energy_and_motion": "Ba 100%"}, {"frequency_cm-1": 62, "symmetry": "E1u", "allowed_in": "infrared", "gruneisen_parameter": 5.6, "slope_cm-1_per_GPa": 6.6, "kinetic_energy_and_motion": "Ba 67%, Ta 19%"}, {"frequency_cm-1": 83, "symmetry": "E2u", "allowed_in": "neither Raman nor infrared", "gruneisen_parameter": 0.4, "slope_cm-1_per_GPa": 0.6, "kinetic_energy_and_motion": "Ta 96%"}, {"frequency_cm-1": 92, "symmetry": "B1u", "allowed_in": "neither Raman nor infrared", "gruneisen_parameter": 2.7, "slope_cm-1_per_GPa": 4.6, "kinetic_energy_and_motion": "S 100%"}, {"frequency_cm-1": 104, "symmetry": "B2u", "allowed_in": "neither Raman nor infrared", "gruneisen_parameter": 6.4, "slope_cm-1_per_GPa": 12.6, "kinetic_energy_and_motion": "Ta 96%"}, {"frequency_cm-1": 150, "symmetry": "A2u", "allowed_in": "infrared", "gruneisen_parameter": 1.5, "slope_cm-1_per_GPa": 4.3, "kinetic_energy_and_motion": "S 69%, Ta 30%; stretches Ta–S"}, {"frequency_cm-1": 162, "symmetry": "E1u", "allowed_in": "infrared", "gruneisen_parameter": 1.4, "slope_cm-1_per_GPa": 4.3, "kinetic_energy_and_motion": "S 81%, Ta 19%"}, {"frequency_cm-1": 177, "symmetry": "E2g", "allowed_in": "Raman", "gruneisen_parameter": 1.17, "slope_cm-1_per_GPa": 3.9, "kinetic_energy_and_motion": "S 100%"}, {"frequency_cm-1": 226, "symmetry": "E1g", "allowed_in": "Raman", "gruneisen_parameter": 0.87, "slope_cm-1_per_GPa": 3.7, "kinetic_energy_and_motion": "S 100%; stretches Ta–S"}, {"frequency_cm-1": 235, "symmetry": "E2u", "allowed_in": "neither Raman nor infrared", "gruneisen_parameter": 0.96, "slope_cm-1_per_GPa": 4.3, "kinetic_energy_and_motion": "S 96%; stretches Ta–S"}, {"frequency_cm-1": 308, "symmetry": "E2g", "allowed_in": "Raman", "gruneisen_parameter": 0.85, "slope_cm-1_per_GPa": 4.9, "kinetic_energy_and_motion": "S 100%; stretches Ta–S"}, {"frequency_cm-1": 314, "symmetry": "E1u", "allowed_in": "infrared", "gruneisen_parameter": 0.89, "slope_cm-1_per_GPa": 5.3, "kinetic_energy_and_motion": "S 82%, Ta 18%; stretches Ta–S"}, {"frequency_cm-1": 319, "symmetry": "B1g", "allowed_in": "neither Raman nor infrared", "gruneisen_parameter": 0.59, "slope_cm-1_per_GPa": 3.6, "kinetic_energy_and_motion": "S 100%; stretches Ta–S"}, {"frequency_cm-1": 343, "symmetry": "B2u", "allowed_in": "neither Raman nor infrared", "gruneisen_parameter": 1.0, "slope_cm-1_per_GPa": 6.5, "kinetic_energy_and_motion": "S 96%; stretches Ta–S"}, {"frequency_cm-1": 392, "symmetry": "A1g", "allowed_in": "Raman", "gruneisen_parameter": 0.73, "slope_cm-1_per_GPa": 5.5, "kinetic_energy_and_motion": "S 100%; stretches Ta–S"}], "bulk_modulus_GPa": 53, "percent_change_of_axes_for_1_percent_of_volume": {"a": 0.39, "c": 0.21}}, "structure": {"cell": {"a": 6.924, "c": 5.701}, "sites": [["Ba", "2c", "1/3", "2/3", 0.25], ["Ta", "2a", 0, 0, 0], ["S", "6h", 0.8305, 0.661, 0.25]], "relaxed_in": "r²SCAN", "starting_structure": "a measured one from the Crystallography Open Database"}, "ground_state": {"method": "r²SCAN", "program": "dft", "energy_above_hull_meV_per_atom": 14, "magnetic_order": "none"}, "notes_on_the_results": {"notes": ["If it's really a metal, free electrons largely hide the infrared lines.", "The lowest frequency is too near zero to tell whether the crystal would distort, since for such a vibration a real one under 33 cm⁻¹ can't be told from an imaginary one.", "Its harmonic spectrum, by frozen waves, has a mode of 30i cm⁻¹ at Γ, so the crystal may distort at 0 K, and all of this is for the undistorted structure."]}, "run_times": {"this_property": ["r²SCAN relaxation in a fixed cell, 5 runs (10 atoms, 441 k-points): from 6 s (1 step) to 18 s (3 steps) on 16 vCPUs, summing to 47 s.", "r²SCAN DFPT Γ-point phonons with their ground state, 3 runs (10 atoms, 441 k-points): 5.3 to 6.7 min each on 16 vCPUs (AMD EPYC), summing to 18 min.", "Together these used 4.9 vCPU-hours."]}}